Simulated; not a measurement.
{"formula": "Ni3Ir", "space_group": "Pnma", "property": "orbital make-up of the electronic states", "method": {"name": "r²SCAN, with Löwdin's projections of the states", "program": "our DFT code", "known_error": "In our tests on 61 crystals, our DFT code and VASP agreed within 0.05 eV on a centre and 1 point on a share nine times in ten, but another choice of orbitals often changes a share by 10 to 60% of itself, and typically moves a centre by 0.1 eV, or by 0.3 for an early metal's d and 0.7 for a metal's p."}, "notes": ["Our DFT code projects the states on free atoms' orbitals, made orthogonal by Löwdin's method, and our own script averages over energy, so counts and shares are approximate.", "A shell's centre is the mean energy of the middle 80% of its filled states, over all its element's atoms, and its marks are the means around their 10% and 90% points. Its count includes its share of the bonds, so a formally empty shell has one too.", "Energies are from the Fermi level, and states are counted down to −12 eV. A shell may have gaps between its marks, so its centre is a mean and needn't be a level. Weight in a distant band can pull a mark far out, and the centre too.", "Densities of states are of both spins, and are converged to about 5%, except beside narrow peaks and in dips. Those at the Fermi level are averaged over about 0.1 eV, so beside a steep edge they take in its tail.", "The rest of the states lies in shells that aren't named, such as most elements' outer s, or in no orbital, as between the atoms. Most metals' empty p shells aren't projected on, so their neighbours' counts and shares take in part of that weight.", "These states are calculated without spin–orbit coupling, which would split Ir 5d.", "The remaining notes are on the crystal's structure and ground state.", "r²SCAN can give a metal moments that are too large, or that the real one lacks, and can choose the wrong order."], "caution": "The crystal's structure or ground state is in some doubt; see the notes after the results.", "structure": {"cell": {"a": 4.449, "b": 8.299, "c": 5.061}, "sites": [["Ni", "4c", 0.082, 0.25, 0.1303], ["Ni", "8d", 0.252, 0.5021, 0.8771], ["Ir", "4c", 0.078, 0.25, 0.6234]], "relaxed_in": "r²SCAN", "starting_structure": "a calculated one from the Alexandria database"}, "values": {"filled_shells": {"Ni 3d": {"electrons_per_atom": 8.8, "centre_eV": -2.24, "lower_mark_eV": -4.4, "upper_mark_eV": -0.6}, "Ir 5d": {"electrons_per_atom": 8.0, "centre_eV": -3.77, "lower_mark_eV": -6.0, "upper_mark_eV": -0.7}}, "states_at_the_fermi_level_per_eV_per_atom": 0.96, "mean_states_per_eV_per_atom_in_ranges_from_the_fermi_level": {"−1.5 to 0 eV": 1.7, "−0.3 to 0 eV": 1.18, "0 to 0.3 eV": 0.95, "0 to 1.5 eV": 0.73}, "shares_at_the_fermi_level_percent": {"Ni 3d": 74, "Ir 5d": 20, "the rest": 6}, "states_at_the_fermi_level_per_eV_per_atom_of_its_element": {"Ni 3d": 0.94, "Ir 5d": 0.78}}, "ground_state": {"method": "r²SCAN", "program": "our DFT code", "energy_above_hull_meV_per_atom": 15, "magnetic_order": "ferromagnetic"}, "notes_on_the_results": {"notes": ["Within 1.5 eV of the Fermi level the density of states, per eV and atom and averaged over about 0.1 eV, is highest (2.67) at the lower end of that range. Within 1.5 eV of the Fermi level it is lowest (0.37) at the upper end of that range.", "The remaining notes are on the crystal's structure and ground state.", "Learned potentials relaxed some other structures of this formula and put them higher, and DFT didn't calculate them, so one may still be lower."]}, "run_times": {"this_property": ["Our DFT code, r²SCAN single point with density of states (16 atoms, 280 k-points, 1,560-point k-mesh for the density of states, spin-polarised): 2.0 min on 16 vCPUs (AMD EPYC)."]}}